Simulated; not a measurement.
{"formula": "C12H18Br2N2O2", "space_group": "P-1", "property": "orbital make-up of the electronic states", "method": {"name": "r²SCAN+rVV10, with Löwdin's projections of the states", "program": "our DFT code", "known_error": "In our tests on 61 crystals, our DFT code and VASP agreed within 0.05 eV on a centre and 1 point on a share nine times in ten, but another choice of orbitals often changes a share by 10 to 60% of itself, and typically moves a centre by 0.1 eV, or by 0.3 for an early metal's d and 0.7 for a metal's p."}, "notes": ["Our DFT code projects the states on free atoms' orbitals, made orthogonal by Löwdin's method, and our own script averages over energy, so counts and shares are approximate.", "A shell's centre is the mean energy of the middle 80% of its filled states, over all its element's atoms, and its marks are the means around their 10% and 90% points. Its count includes its share of the bonds, so a formally empty shell has one too.", "Energies are from the valence-band top, and states are counted down to −12 eV. A shell may have gaps between its marks, so its centre is a mean and needn't be a level. Weight in a distant band can pull a mark far out, and the centre too.", "The shares of the highest filled and the lowest empty state are means over any states that are degenerate with them. Those within 0.3 eV can differ, since a flatter band nearby can outweigh that state.", "The rest of the states lies in shells that aren't named, such as most elements' outer s, or in no orbital, as between the atoms.", "These states are calculated without spin–orbit coupling, which would split Br 4p."], "caution": "Some of these results are doubtful; see the notes after them.", "structure": {"cell": {"a": 7.012, "b": 9.943, "c": 11.174, "alpha": 107.37, "beta": 99.19, "gamma": 94.09}, "sites": [["C", "2i", 0.0122, 0.2139, 0.3024], ["C", "2i", 0.0242, 0.0743, 0.3027], ["C", "2i", 0.0465, 0.1863, 0.811], ["C", "2i", 0.0709, 0.0474, 0.8081], ["C", "2i", 0.1018, 0.3255, 0.4074], ["C", "2i", 0.1329, 0.0549, 0.4114], ["C", "2i", 0.1251, 0.2983, 0.9187], ["C", "2i", 0.1864, 0.0283, 0.915], ["C", "2i", 0.2171, 0.1702, 0.5147], ["C", "2i", 0.264, 0.1438, 0.02], ["C", "2i", 0.2728, 0.4238, 0.6275], ["C", "2i", 0.2943, 0.3966, 0.1375], ["H", "2i", 0.0387, 0.7886, 0.2676], ["H", "2i", 0.0685, 0.7608, 0.7777], ["H", "2i", 0.1001, 0.4358, 0.4115], ["H", "2i", 0.11, 0.4081, 0.9265], ["H", "2i", 0.1544, 0.9506, 0.4189], ["H", "2i", 0.165, 0.4314, 0.1746], ["H", "2i", 0.1557, 0.4449, 0.6817], ["H", "2i", 0.2181, 0.9244, 0.9189], ["H", "2i", 0.2988, 0.1608, 0.6022], ["H", "2i", 0.3159, 0.5163, 0.6002], ["H", "2i", 0.3533, 0.136, 0.106], ["H", "2i", 0.3685, 0.4822, 0.1134], ["H", "2i", 0.3914, 0.3626, 0.2056], ["H", "2i", 0.3961, 0.3963, 0.6836], ["H", "2i", 0.3934, 0.7935, 0.2896], ["H", "2i", 0.4104, 0.786, 0.1512], ["H", "2i", 0.4223, 0.8222, 0.6404], ["H", "2i", 0.4953, 0.0265, 0.2691], ["O", "2i", 0.4698, 0.8356, 0.2409], ["O", "2i", 0.4894, 0.8737, 0.727], ["N", "2i", 0.2003, 0.3031, 0.5117], ["N", "2i", 0.2298, 0.2757, 0.021], ["Br", "2i", 0.2572, 0.6652, 0.9471], ["Br", "2i", 0.2658, 0.6928, 0.4272]], "relaxed_in": "r²SCAN+rVV10", "starting_structure": "a measured one from the Crystallography Open Database"}, "values": {"filled_shells": {"C 2p": {"electrons_per_atom": 2.8, "centre_eV": -5.41, "lower_mark_eV": -9.5, "upper_mark_eV": -2.0}, "H 1s": {"electrons_per_atom": 0.6, "centre_eV": -6.02, "lower_mark_eV": -9.3, "upper_mark_eV": -3.8}, "O 2p": {"electrons_per_atom": 5.0, "centre_eV": -3.59, "lower_mark_eV": -7.3, "upper_mark_eV": -1.1}, "N 2p": {"electrons_per_atom": 2.7, "centre_eV": -6.28, "lower_mark_eV": -10.1, "upper_mark_eV": -2.5}, "Br 4p": {"electrons_per_atom": 5.7, "centre_eV": -0.39, "lower_mark_eV": -0.9, "upper_mark_eV": -0.1}}, "shares_within_0.3_eV_of_the_valence_band_top_percent": {"Br 4p": 91, "C 2p": 5, "O 2p": 1, "H 1s": 1, "the rest": 2}, "shares_within_0.3_eV_of_the_conduction_band_bottom_percent": {"C 2p": 70, "N 2p": 23, "H 1s": 3, "Br 4p": 1, "the rest": 2}, "shares_of_the_highest_filled_state_percent": {"Br 4p": 95, "C 2p": 3, "N 2p": 1, "the rest": 1}, "shares_of_the_lowest_empty_state_percent": {"C 2p": 70, "N 2p": 24, "H 1s": 3, "Br 4p": 1, "the rest": 3}}, "ground_state": {"method": "r²SCAN+rVV10", "program": "our DFT code", "energy_above_hull_meV_per_atom": 173, "magnetic_order": "none"}, "notes_on_the_results": {"notes": ["What a shell has below the lowest energy that is counted, as in the 2s bands of N, O and F, is left out, so its count can be short. That limit may run through a band here, so the marks and centres of N 2p may depend on it.", "The remaining notes are on the crystal's structure and ground state.", "In our tests on crystals of molecules, so narrow a gap in r²SCAN+rVV10 was typically 25 to 40% narrower than HSE06's, which may itself be too narrow."]}, "run_times": {"this_property": ["Our DFT code, r²SCAN+rVV10 single point with density of states (72 atoms, 36 k-points, 288-point k-mesh for the density of states): 1.8 min on 16 vCPUs (AMD EPYC)."]}}